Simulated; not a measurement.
{"fragment": "Ti(NH2)CpCl", "formula": "TiC5H7NCl", "abbreviations": {"Cp": "cyclopentadienyl, C5H5"}, "face": "TiN(100)", "about": "Part of a network of reactions for the thermal atomic layer deposition of TiN on itself. The slab was cut from the crystal at rev-vdW-DF2's lattice (a = 4.230 Å), and is 6.4 Å thick, with its lowest 50% of atoms held and N and Ti outermost. In rev-vdW-DF2 it had the lowest surface energy of 6 endings with the film's own formula, of 6 low-index faces that aren't polar, each in its smallest cell. In rev-vdW-DF2's tests of this slab with Cl, CO and an adatom, a finer k-mesh than the energies' moved an energy of adsorption by up to 0.03 eV (1.4%), a wider cell (where the site was the same) by 0.010 eV (0.5%), and more held layers by 0.12 eV (6.2%), where the percentages are of those energies' mean size. Its low work function can bring the program's warning of density in the vacuum, but 7.5 Å more vacuum moved the energies of NH₃, NH₂ and Br by under 0.001 eV (0.1% of their binding). Vibrations are taken on a rigid slab, so by the reduced mass the stretch of a bond to one of its N, other than H's, can be a quarter or more too low.", "method": "Plane-wave PAW DFT. rev-vdW-DF2 made the structures and vibrations, from starts that learned potentials proposed, and r²SCAN+rVV10, optB88-vdW and RPBE are single points on those structures. optB88-vdW is close kin to rev-vdW-DF2, so their agreement shows little, and RPBE has no dispersion, so it binds large fragments too weakly. A star marks what is adsorbed. Each fragment is alone in its cell on a clean face, where a film that grows is crowded and rough. Energies are electronic, with no zero-point energy unless they say so. The slab is Ti48N48, with its lowest 48 atoms held, in a cell of 1.07 nm² by 25 Å, with a dipole correction. Its k-mesh is 2×2 shifted for structures and 3×3 for energies, which are extrapolated from a Gaussian smearing of 0.2 eV. Each energy had a search for lower electronic states. rev-vdW-DF2's also tested for a magnet, and the other methods have spin only where it found one. Free molecules and solids were relaxed in rev-vdW-DF2 too, in cells and meshes of their own, and each method has one cutoff for them and the slab. Atoms count as bonded within 1.22 times the sum of their covalent radii plus 0.1 Å, and hollows of different stacking aren't told apart. Wavenumbers are with the slab held still, so by the reduced mass the stretch of a bond to one of its atoms is too low, by up to about half where that atom is much the lighter.", "search": "The learned potential PET-MAD relaxed 112 starts, which were made by docking it at random sites. It then tried 96 changes to the lowest. Another learned potential relaxed 144 more starts. DFT relaxed 2 of the proposed structures.", "known_errors": ["Against 9 binding energies of H, O and small molecules on Ru, Rh and Ir, derived from measurements, the mean absolute error was 0.33 eV (29% of the mean size) in rev-vdW-DF2, 0.49 (43%) in r²SCAN+rVV10, 0.33 (29%) in optB88-vdW and 0.29 (25%) in RPBE. In rev-vdW-DF2, all of them were too strong. RPBE's error is mostly that of NH₃ and two alkanes, which it binds too weakly or not at all. In rev-vdW-DF2, 7 differences between them of over 0.2 eV (0.61 on average) were 25% off, and 100% had the right sign. So rev-vdW-DF2 missed our pass mark (0.2 eV and 25%, with differences under 50% off and 85% right in sign). Trends between faces are barely tested. No measured case had a halogen, a precursor or a large ligand, or was on Mo or a compound.", "In all 26 whole reactions that were checked against tabulated enthalpies (of metal halides, carbonyls and RuO₄), all four methods put the way from the gaseous precursor to the film too far uphill, by a mean 1.6 to 1.9 eV a molecule (47% to 57% of the mean size). Their spread doesn't show this error, and how it's shared among the steps is unknown.", "A random 75 early fragments were searched again, about three times as hard and from another seed. In rev-vdW-DF2 that found a state over 0.1 eV lower (3% of a mean formation energy) in 6 of them, by at most 0.8 eV. The larger ones among them had had about 50 to 65 starts on PET-MAD, where later ones have 112."], "first_starts_that_became_something_else_on_PET-MAD": {"TiH(cyclo[CCHCHCHCH])(NH2)Cl*": 1}, "formation_energy_eV": {"reaction": "Ti(solid) + 5 CH4(g) + HCl(g) + NH3(g) → Ti(NH2)CpCl* + 8.5 H2(g)", "rev-vdW-DF2": 0.74, "r²SCAN+rVV10": 0.99, "optB88-vdW": 0.45, "RPBE": 3.23, "range": "2.78 eV, 206% of their mean size (0.54 eV without RPBE)", "signs": "agree"}, "in_rev-vdW-DF2": {"bonded": "Ti to 1 N and 4 Ti; Cl to 1 Ti; N to 1 Ti", "bonds_to_the_slab_Å": {"Ti1–N(s)": [2.03], "Ti1–Ti(s)": [2.93, 3.01, 3.11, 3.18], "Cl12–Ti(s)": [2.53], "N13–Ti(s)": [2.13]}, "own_bonds_Å": {"Ti1–C2": 2.41, "Ti1–C4": 2.39, "C2–C4": 1.42, "Ti1–C6": 2.35, "C4–C6": 1.42, "Ti1–C8": 2.34, "C6–C8": 1.44, "Ti1–C10": 2.38, "C2–C10": 1.42, "C8–C10": 1.42, "Ti1–Cl12": 2.37, "Ti1–N13": 2.06}, "bader_charge_e": -0.21, "bader_charges_e": {"Ti1": 1.61, "C2": -0.12, "C4": -0.13, "C6": -0.19, "C8": -0.22, "C10": -0.12, "Cl12": -0.69, "N13": -1.23}, "work_function_eV": {"clean": 3.17, "with_it": 3.11}, "d_band_centre_of_the_bonded_atoms_when_clean_eV": 0.79, "largest_move_of_a_slab_atom_Å": 0.16, "wavenumbers_cm-1": "42 80 84 91 110 147 177 190 204 271 294 340 365 393 496 519 591 597 626 666 768 780 789 823 825 869 887 977 995 1040 1050 1111 1232 1340 1356 1411 1420 1477 3077 3121 3126 3137 3149 3354 3441", "structure_Å": "Ti1 0.00 0.00 2.10; C2 -0.15 -0.62 4.42; H3 0.29 0.04 5.17; C4 -1.47 -0.53 3.90; H5 -2.22 0.20 4.20; C6 -1.62 -1.51 2.89; H7 -2.54 -1.74 2.36; C8 -0.37 -2.21 2.77; H9 -0.19 -3.12 2.20; C10 0.52 -1.65 3.73; H11 1.55 -1.97 3.88; Cl12 -0.57 2.27 2.50; N13 2.02 0.42 2.14; H14 2.67 -0.24 2.57; H15 2.21 1.34 2.53; Ti(s) 0.33 -2.18 -0.10; Ti(s) -0.52 2.08 -0.02; Ti(s) 2.01 0.38 0.00; Ti(s) -2.23 -0.47 -0.12; N(s) -0.11 -0.05 0.07"}, "run_times": ["a search for a fragment's poses with the learned potential PET-MAD (111 atoms): 683 s on 16 vCPUs (AMD EPYC).", "relaxations with a learned potential, and not DFT (111 atoms): 22 s on one shared H100.", "rev-vdW-DF2 relaxation of a slab, 3 runs (96 to 111 atoms): 72 to 822 s each on 16 vCPUs (AMD EPYC, Intel Xeon).", "rev-vdW-DF2 single point on a slab, with a search for lower electronic states, 3 runs (96 to 111 atoms): 53 to 738 s each on 16 vCPUs (AMD EPYC, Intel Xeon).", "r²SCAN+rVV10 single point on a slab, with a search for lower electronic states, 2 runs (96 to 111 atoms): 141 to 534 s each on 16 vCPUs (AMD EPYC, Intel Xeon).", "optB88-vdW single point on a slab, with a search for lower electronic states, 2 runs (96 to 111 atoms): 53 to 105 s each on 16 vCPUs (AMD EPYC).", "RPBE single point on a slab, with a search for lower electronic states, 2 runs (96 to 111 atoms): 45 to 125 s each on 16 vCPUs (AMD EPYC, Intel Xeon).", "rev-vdW-DF2 force constants of an adsorbate by finite differences in the DFT code, 3 runs (111 atoms): 421 to 651 s each on 16 vCPUs (AMD EPYC)."]}